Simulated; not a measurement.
{"formula": "CdZnTe2", "space_group": "Cm", "property": "point defect", "of": {"defect": "Te on Cd's site", "site": ["Cd", "2a", 0.2449, 0, 0.7371]}, "method": {"name": "HSE06 supercell at one k-point, with the atoms held where r²SCAN+rVV10 left them after a search in PBEsol, and corrected for its size", "program": "VASP 6.6.1, with our DFT code for the band gap and the permittivities, and pydefect 0.10.1 for the correction", "known_error": "This sort of defect wasn't checked systematically, but donors' levels deeper than 0.1 eV were 0.3 eV from measured ones on average, and anion vacancies' 0.5 eV."}, "notes": ["Charges from +4 to −2 were calculated, in a supercell of 48 atoms whose images lie 11.8 Å apart. There, at one mean-value k-point, away from Γ, VASP relaxed 26 defect structures with PBEsol, and then, with r²SCAN+rVV10, the best at each charge that the defect held. A relaxation stops, often at its first step in the second functional, once it is predicted to gain under 4 meV more in the first or 8 meV in the second, and that gain is counted. One that runs out of steps may have up to 50 meV left. The size correction (after Kumagai and Oba) uses a static permittivity of 10.5 to 10.6 by axis. Of two sites it is on the one that is lowest at a charge of +4, by 0.01 eV in PBEsol. Its other charges were started only there, and on another site its levels may differ.", "The remaining notes are on the crystal's structure and ground state.", "The gap in r²SCAN+rVV10 is typically 20 to 30% too narrow, by our tests.", "With spin–orbit coupling a gap in r²SCAN+rVV10 is usually too narrow, so it needn't be nearer the real one than the gap without."], "caution": "Some of these results are doubtful; see the notes after them.", "structure": {"cell": {"a": 14.74, "b": 4.433, "c": 7.747, "beta": 99.74}, "sites": [["Cd", "2a", 0, 0, 0], ["Cd", "2a", 0.2449, 0, 0.7371], ["Zn", "2a", 0.4938, 0, 0.4858], ["Zn", "2a", 0.7488, 0, 0.2468], ["Te", "2a", 0.1938, 0, 0.0712], ["Te", "2a", 0.4383, 0, 0.7911], ["Te", "2a", 0.6753, 0, 0.5347], ["Te", "2a", 0.9306, 0, 0.3174]], "relaxed_in": "r²SCAN+rVV10", "starting_structure": "a calculated one from the Alexandria database"}, "values": {"host_band_gap_eV": 1.83, "stable_charges": [2, 1, 0, -2], "further_charges_may_be_stable": true, "transition_levels": [{"charges": "+2/+1", "above_valence_band_eV": 0.1, "below_conduction_band_eV": 1.73}, {"charges": "+1/0", "above_valence_band_eV": 0.39, "below_conduction_band_eV": 1.44}, {"charges": "0/-2", "above_valence_band_eV": 1.47, "below_conduction_band_eV": 0.36}]}, "ground_state": {"method": "r²SCAN+rVV10", "program": "our DFT code", "energy_above_hull_meV_per_atom": 8, "magnetic_order": "none"}, "notes_on_the_results": {"notes": ["VASP then ran HSE06 on five of the defect's structures and on the perfect cell, with the atoms held. Those are the states that were stable in r²SCAN or might become so, and the hybrid hasn't tested any other charge. The valence-band top is the perfect cell's highest level, moved by r²SCAN's step from its k-point to the true top, and the gap of 1.8 eV is HSE06's by our DFT code. These values leave out spin–orbit coupling, which narrows the ground state's gap by 0.25 eV.", "As the Fermi level rises through the gap, the defect's charge goes from +2 to +1, then 0, then −2. (+2/+1) lies 0.10 eV above the valence-band top and 1.73 eV below the conduction-band bottom. (+1/0) lies 0.39 eV above the valence-band top and 1.44 eV below the conduction-band bottom. (0/−2) lies 1.47 eV above the valence-band top and 0.36 eV below the conduction-band bottom. It takes more than one electron at once, but there the charge −1 lies 0.07 eV higher, so near that a negative U isn't shown.", "Counting from the valence-band top, the study from r²SCAN+rVV10's energies, in the same gap, has (+2/+1) at 0.05 eV; (+1/0) at 0.42 eV; (0/−2) at 1.40 eV.", "At a charge of +2, it has 4 Te at 2.89 to 3.03 Å, where Cd had 4 Te at 2.81 Å. At a charge of +1, with one unpaired electron and 86% of the atoms' spin on two Te, it has 4 Te at 2.93 to 3.34 Å, where Cd had 4 Te at 2.81 Å, and lies 0.6 Å off the site. At a charge of 0, it has 3 Te at 2.90 to 2.95 Å, where Cd had 4 Te at 2.81 Å (of which 1 Te is now 3.68 Å away), and lies 1.0 Å off the site. At a charge of −2, it has 1 Zn at 2.63 Å and 2 Te at 2.86 to 2.95 Å, where Cd had 4 Te at 2.81 Å (of which 2 Te are now 3.76 Å away), and lies 1.7 Å off the site, and one Te atom has moved 1.2 Å away from the defect's site.", "That near the valence-band top, and at so high a charge, (+2/+1) may not lie in the gap at all, given the error of the correction for the cell's size.", "Places off the site weren't searched at a charge of +4, and so small an ion may lie lower at one. Only the nearest neighbours are listed, so longer bonds may be left out.", "Another form of this crystal is 4 meV per atom lower, so this one may be unstable to a distortion that this supercell can't hold."]}, "run_times": {"this_property": ["Our DFT code, r²SCAN single point, 2 runs (8 atoms): 8 s (36 k-points) and 20 s (160 k-points) on 4 vCPUs (AMD EPYC).", "Our DFT code, r²SCAN single point with band energies, 3 runs (8 atoms): from 9 s (36 k-points, bands at 11 k-points) to 29 s (36 k-points, bands at 100 k-points) on 4 vCPUs (AMD EPYC), summing to 56 s.", "Our DFT code, HSE06 single point (8 atoms, 72 k-points): 2.2 min on 16 vCPUs (AMD EPYC).", "Our DFT code, r²SCAN DFPT Γ-point phonons, permittivity and Born charges with their ground state (8 atoms, 96 k-points, 432-point k-mesh for the density and further k-points of its own for the field's response): 3.7 min on 16 vCPUs (AMD EPYC).", "pydefect, finite-size charge corrections, 28 runs: 1 to 4 s each on 4 vCPUs, summing to 72 s.", "Its runs, timed or not, include those on the perfect crystal, and the semilocal search for the defect's structures."]}}